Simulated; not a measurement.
{"formula": "YRuGa3", "space_group": "Pm-3m", "property": "core-level shift in X-ray photoemission", "of": {"line": "Y 3d", "reference": "yttrium, in space group 194"}, "method": {"name": "r²SCAN without spin–orbit coupling, with a core electron lifted to the Fermi level on one atom in a supercell of 30 atoms, and the valence electrons relaxed (ΔSCF). Our own script subtracts the reference crystal's result", "program": "VASP 6.6.1", "known_error": "In our tests on 43 lines of metals it missed the measured shifts by 0.3 eV on average, and Pd's and Pt's in intermetallics were about 0.6 too high."}, "notes": ["A positive shift is a higher binding energy than the reference's. The initial-state part is from the level's depth in the ground state, and the screening part is positive where the hole is screened less well than in the reference. Satellites, vibrations and surfaces are left out.", "The level's depth is from the crystal's own cell, and the screening part from two runs of the supercell with the same settings, with the hole and without. There the hole's atom is a species of its own, and the others may have softer PAW files.", "The reference was calculated at its measured structure."], "structure": {"cell": {"a": 6.387}, "sites": [["Y", "3c", 0, 0.5, 0.5], ["Ru", "3d", 0.5, 0, 0], ["Ga", "1b", 0.5, 0.5, 0.5], ["Ga", "8g", 0.2091, 0.2091, 0.2091]], "relaxed_in": "r²SCAN", "starting_structure": "a calculated one from the Materials Project"}, "values": {"binding_energy_from_the_fermi_level_eV": 155.66, "binding_energy_shift_eV": -0.14, "initial_state_part_eV": -0.54, "screening_part_eV": 0.4, "counted_from": "the Fermi level", "reference_counted_from": "the Fermi level"}, "ground_state": {"method": "r²SCAN", "program": "our DFT code", "energy_above_hull_meV_per_atom": 12, "magnetic_order": "none"}, "run_times": {"this_property": ["VASP, r²SCAN ground state with its core levels, 2 runs: 54 s (2 atoms, 3,888 k-points) and 5.1 min (15 atoms, 500 k-points) on 16 vCPUs.", "VASP, r²SCAN ΔSCF core-level binding energy from a ground state and a core-hole run, 2 runs: 9.4 min (36 atoms, 3×3×3 k-mesh) and 9.6 min (30 atoms, 4×4×4 k-mesh) on 16 vCPUs (AMD EPYC).", "Together these used 6.7 vCPU-hours.", "Its runs, timed or not, include those on its reference."]}}